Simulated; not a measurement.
{"formula": "SrCuH3", "space_group": "Cmc2_1", "property": "band gap", "method": {"name": "HSE06, without phonons or spin–orbit coupling, but for the values that name the coupling", "program": "dft", "known_error": "In our tests on 80 compounds of Cu or Ag, HSE06 missed the measured gap by 0.35 eV on average, and was usually too narrow."}, "notes": ["Coordinates of k are in the reciprocal axes of the conventional cell."], "structure": {"cell": {"a": 4.941, "b": 11.01, "c": 4.537}, "sites": [["Sr", "4a", 0, 0.1446, 0], ["Cu", "4a", 0, 0.4318, 0.0426], ["H", "4a", 0, 0.4315, 0.4093], ["H", "8b", 0.2415, 0.1548, 0.4892]], "relaxed_in": "r²SCAN", "starting_structure": "a calculated one from the Alexandria database"}, "values": {"band_gap_eV": 2.01, "gap_type": "direct", "valence_top_at": "zone-boundary point k = (0, 1, 0)", "conduction_bottom_at": "zone-boundary point k = (0, 1, 0)", "least_direct_gap_eV": 2.01, "band_gap_with_spin_orbit_eV": 2.01}, "ground_state": {"method": "r²SCAN", "program": "dft", "energy_above_hull_meV_per_atom": 10, "band_gap_eV": 1.41, "magnetic_order": "none"}, "notes_on_the_results": {"notes": ["Spin–orbit coupling doesn't change the gap in r²SCAN on this structure, and so is taken not to change HSE06's."]}, "run_times": {"this_property": ["HSE06 single point with band energies (10 atoms, 162 k-points, bands at 4 k-points): 12 s on 16 vCPUs (AMD EPYC).", "r²SCAN+SOC single point with band energies (10 atoms, 80 k-points, with a search for the band edges over many further k-points): 14 s on 16 vCPUs (AMD EPYC).", "Together these used 6.9 vCPU-minutes.", "Of these, the runs added for a study of the band edges with spin–orbit coupling (methods run: r²SCAN+SOC) used 3.7 vCPU-minutes.", "A calculation may also rest on runs that weren't added for it."]}}